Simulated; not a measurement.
{"formula": "Ag2AuAsS4", "space_group": "I-4", "property": "Seebeck coefficient against doping and temperature", "of": {"carriers": "holes"}, "method": {"name": "Boltzmann equation at a constant relaxation time, on r²SCAN's bands with spin–orbit coupling", "program": "The DFT code and BoltzTraP2 26.3.1", "known_error": "In our tests on 18 doped crystals with gaps under 1 eV in r²SCAN, it missed 76 measured coefficients by 24 μV/K in the median, and nine in ten by under 100."}, "notes": ["BoltzTraP2 interpolated the bands from 285 k-points that symmetry leaves distinct, and misses further points near the edges by about 4 meV.", "The undoped values hang on the gap, and the coefficient above all on the assumption that electrons and holes have the same relaxation time.", "Each mass is that of one parabolic band with as many holes and the same conductivity or Seebeck coefficient. Those are of the holes alone, and count the undoped crystal's own among them.", "The values without an axis are for grains of all orientations side by side.", "While one sign of carrier conducts, the coefficient depends on how the relaxation time changes with energy, and not on its length. The second set of values has scattering in proportion to the density of states, which in doped crystals missed measurements by more, nearly always falling short, and sometimes had the wrong sign.", "Doping only moves the Fermi level in the static crystal's bands, which is crude at 10²¹ per cm³. Phonon drag and polarons are left out, and whether the crystal can be so doped or so heated isn't calculated.", "The remaining notes are on the crystal's structure and ground state.", "The ground state's two gaps alone don't show whether spin–orbit coupling has inverted the bands.", "r²SCAN puts Cu's and Ag's filled d levels too high, so such a compound's gap is typically 0.6 to 1.1 eV too narrow, and can close."], "caution": "Some of these results are doubtful; see the notes after them.", "structure": {"cell": {"a": 5.722, "c": 11.01}, "sites": [["Ag", "2a", 0, 0, 0], ["Ag", "2c", 0, 0.5, 0.25], ["Au", "2b", 0, 0, 0.5], ["As", "2d", 0, 0.5, 0.75], ["S", "8g", 0.2195, 0.2724, 0.6335]], "relaxed_in": "r²SCAN", "starting_structure": "a calculated one from the Alexandria database"}, "values": {"net_doping_per_cm3": [1e+18, 1e+19, 1e+20, 1e+21], "seebeck_coefficient_microvolt_per_K": {"300 K": [451, 367, 241, 116], "600 K": [-100, 173, 341, 170], "900 K": [-82, -39, 281, 199]}, "seebeck_coefficient_with_scattering_by_density_of_states_microvolt_per_K": {"300 K": [-165, 116, 24, 48], "600 K": [-135, -202, -114, 57], "900 K": [-79, -96, -180, -40]}, "seebeck_coefficient_by_axis_microvolt_per_K": {"a": {"300 K": [441, 359, 242, 117], "600 K": [-99, 170, 341, 169], "900 K": [-79, -37, 279, 196]}, "c": {"300 K": [480, 388, 237, 112], "600 K": [-102, 182, 342, 171], "900 K": [-90, -46, 285, 204]}}, "conductivity_over_relaxation_time_1e18_per_ohm_m_s": {"300 K": [0.037, 0.32, 2.7, 24], "600 K": [0.58, 0.45, 2.3, 20], "900 K": [1.9, 1.7, 2.3, 17]}, "conductivity_over_relaxation_time_by_axis_1e18_per_ohm_m_s": {"a": {"300 K": [0.041, 0.35, 2.8, 26], "600 K": [0.63, 0.48, 2.4, 22], "900 K": [2.1, 1.8, 2.4, 18]}, "c": {"300 K": [0.03, 0.26, 2.4, 21], "600 K": [0.48, 0.38, 2.0, 18], "900 K": [1.7, 1.5, 2.0, 15]}}, "undoped_seebeck_coefficient_microvolt_per_K": {"300 K": -247, "600 K": -118, "900 K": -86}, "undoped_seebeck_coefficient_with_scattering_by_density_of_states_microvolt_per_K": {"300 K": -298, "600 K": -125, "900 K": -78}, "undoped_seebeck_coefficient_by_axis_microvolt_per_K": {"a": {"300 K": -248, "600 K": -117, "900 K": -83}, "c": {"300 K": -243, "600 K": -122, "900 K": -94}}, "undoped_conductivity_over_relaxation_time_1e18_per_ohm_m_s": {"300 K": 0.033, "600 K": 0.64, "900 K": 2.0}, "undoped_conductivity_over_relaxation_time_by_axis_1e18_per_ohm_m_s": {"a": {"300 K": 0.037, "600 K": 0.69, "900 K": 2.1}, "c": {"300 K": 0.026, "600 K": 0.53, "900 K": 1.7}}, "undoped_carriers_of_each_sign_per_cm3": {"300 K": 1e+17, "600 K": 2.8e+18, "900 K": 1.3e+19}, "fermi_level_below_the_valence_band_top_eV": {"300 K": [-0.07, -0.01, 0.06, 0.16], "600 K": [-0.19, -0.13, -0.02, 0.13], "900 K": [-0.27, -0.25, -0.11, 0.08]}, "conductivity_mass_in_electron_masses": {"300 K": [0.83, 0.88, 1.0, 1.2], "600 K": [1.2, 1.2, 1.2, 1.4], "900 K": [1.5, 1.5, 1.5, 1.7]}, "seebeck_mass_in_electron_masses": {"300 K": [1.5, 1.7, 2.9, 4.3], "600 K": [3.4, 3.4, 3.5, 3.7], "900 K": [3.3, 3.3, 3.3, 3.2]}, "highest_power_factor_over_relaxation_time_1e10_W_per_m_K2_s": {"300 K": 33, "600 K": 59, "900 K": 67}, "doping_at_that_power_factor_per_cm3": {"300 K": 9e+20, "600 K": 1e+21, "900 K": 1e+21}, "seebeck_coefficient_at_that_power_factor_microvolt_per_K": {"300 K": 125, "600 K": 170, "900 K": 199}, "gap_of_these_bands_eV": 0.17}, "ground_state": {"method": "r²SCAN", "program": "dft", "energy_above_hull_meV_per_atom": 93, "magnetic_order": "none"}, "notes_on_the_results": {"notes": ["The undoped crystal's own electrons and holes change the coefficient by 10 μV/K or more up to 10¹⁸ per cm³ at 300 K, up to 10¹⁹ at 600 K and up to 10²⁰ at 900 K, and the second set's often at heavier doping and lower temperature too. Those values, of which some even have their sign reversed, hang on the gap, and on giving electrons and holes the same relaxation time. r²SCAN usually makes a gap too narrow. HSE06 gives these bands a gap of 0.83 eV.", "The bands have a gap of 0.17 eV, against a gap of 0.26 eV without spin–orbit coupling.", "Within 0.3 eV of their top, the valence bands have maxima at Γ (one valley), at a point near k = (0.01, 0.6, 0) (4 valleys, in one spin–orbit branch, 0.08 eV lower), at Γ (one valley, 0.13 eV lower) and at the zone-boundary point k = (0.5, 0.5, 0) (2 valleys, 0.15 eV lower). Here k is in the reciprocal axes of the conventional cell. Valleys with a barrier of under 15 meV between them count as one. Where the coupling parts the spins, a valley that is named for a point may lie beside it.", "The highest power factor is sought among the dopings of 10¹⁷ to 10²¹ per cm³ that give the coefficient the carriers' own sign, and leave the Fermi level within 0.5 eV of the gap. At 600 and 900 K it is still rising at one of those limits."]}, "run_times": {"this_property": ["r²SCAN+SOC single point with band energies, 4 runs (8 atoms, 5×5×5 k-mesh): from 16 s (bands at 34 k-points) to 57 s (bands at 135 k-points) on 16 vCPUs (Intel Xeon), summing to 2.2 min.", "BoltzTraP2, band interpolation and Boltzmann transport (8 atoms, 10 bands, 285 irreducible k-points): 11 s on 4 vCPUs (Intel Xeon).", "BoltzTraP2, band interpolation and search for valleys (8 atoms, 10 bands, 285 irreducible k-points): 11 s on 4 vCPUs (Intel Xeon).", "Together these used 36 vCPU-minutes."]}}